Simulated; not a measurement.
{"material": "I4/mcm Zr₂Si(001) on Fm-3m NdSb(100)", "family": "joints between two conductors", "design": {"substrate": "NdSb", "film": "Zr2Si", "fit": 1}, "method": "One abrupt interface between two stoichiometric slabs in vacuum, at 0 K, with the film strained to the substrate. Indices are on the axes of each space group's standard setting. Each crystal was relaxed beforehand in r²SCAN+rVV10 in VASP. The learned potential PET-MAD ranked its faces and endings, and with D3 chose the arrangement, and but for magnetic metals and some other magnets set the film's thinning and inner displacements and each slab's far face, which DFT holds as they are. r²SCAN+rVV10 in our DFT code (PAW, 480 eV, dipole correction) relaxed up to 6 Å on each side of the interface, and the same atoms of each slab alone, for up to three pairs of endings. The values are those of the pair with the highest work of separation less the cost of its two cuts, which is the potential's less what the bare slabs gain in DFT.", "check_against_measurements": {"summary": "The works were compared with published values for 30 pairs. The 6 pairs of solid elements, whose values rest on estimated surface energies, were 0.27 J/m² off (root mean square), but the 24 of a metal on a carbide, nitride or boride, mostly measured as liquid drops and then raised by 28% (the median by which the solid metals' calculated surface energies exceed their liquids' measured surface tensions), were 1.3 J/m² too high on average, and their differences hardly beat predicting none (1.15 against 1.26 J/m²). The work functions of 41 faces, nearly all of elements, were 0.31 eV off, and 0.11 eV too low on average. Works between other compounds, and the distance, are unchecked. About a fifth of the library was added after this comparison: most of its magnets, ordered alloys and semimetals, every crystal of over 24 atoms, and those with Pr, Nd or a noble gas.", "properties": {"work of separation": {"bar": "missed, with an error in a change of 1.18 J/m², against a bar of 0.45 and 1.44 for predicting no change", "least_change_taken_as_resolved": "1.45 J/m²"}, "contact potential": {"bar": "missed, with an error in a change of 0.41 eV, against a bar of 0.30 and 0.82 for predicting no change", "least_change_taken_as_resolved": "0.45 eV"}}}, "warnings": ["The 4f electrons of Nd are held in the core, as for a trivalent atom, by pslibrary's PAW files with an added f projector that was set by agreement with VASP.", "Nothing tests how far the two crystals would react in time, or whether this interface could be grown. Other faces, endings or oxygen contents can give very different values."], "caution": "Some of these results are doubtful; see the notes after them.", "substrate": {"formula": "NdSb", "space_group": "Fm-3m", "lattice_lengths_A": [6.386, 6.386, 6.386], "face": "(100)", "cells_in_the_ending": 1, "outer_planes_before_relaxing": "NdSb, NdSb at 3.2 Å", "on_the_relaxed_bare_face": "each element's outermost atom lies at a depth of 0.0 Å for Sb and 0.2 Å for Nd", "bare_work_function_eV": 3.98}, "film": {"formula": "Zr2Si", "space_group": "I4/mcm", "lattice_lengths_A": [6.619, 6.619, 5.284], "face": "(001)", "cells_in_the_ending": 1, "outer_planes_before_relaxing": "Zr₄, Si₂ at 1.3 Å, Zr₄ at 2.6 Å", "on_the_relaxed_bare_face": "each element's outermost atom lies at a depth of 0.0 Å for Zr and 1.3 Å for Si", "note": "The lattice lengths are the unstrained crystal's, and the bare levels the strained film's.", "bare_work_function_eV": 4.19}, "fit": "1 cell of Zr₂Si(001) on 2 of NdSb(100), with [010] along [001], in 40.8 Å² and 46 atoms; the film is strained by −3.5% and −3.5% in the plane and +2.9% along its normal", "values": {"work_of_separation_J_per_m2": 2.24, "shortest_distance_across_A": 3.25, "contact_potential_eV": 0.21}, "standard_errors": {}, "definitions": {"work_of_separation_J_per_m2": "The energy to part the interface into two relaxed slabs, with the film still strained.", "shortest_distance_across_A": "The shortest distance between an atom of the substrate and one of the film.", "contact_potential_eV": "The film's work function less the substrate's, on the bare faces that join."}, "search": ["the learned potential PET-MAD, with D3's dispersion, relaxed 30 placings of 3 pairs of endings, and has a work of separation of 2.19 J/m² for this one", "NdSb ends, before relaxing and in one cell of its face, in NdSb, NdSb at 3.2 Å", "Zr₂Si ends, before relaxing and in one cell of its face, in Zr₄, Si₂ at 1.3 Å, Zr₄ at 2.6 Å", "the potential has no spin, and was given La in place of Nd"], "other_endings": ["in the same DFT with Zr₂Si ending in Si, Zr₄ at 1.3 Å, Si₂ at 2.6 Å (the cut goes through a plane of Si₂, and leaves it partly filled, with Si), which ranks 0.61 J/m² behind: contact potential +0.41 eV and work of separation 1.57 J/m², with a bare work function of 4.39 eV for Zr₂Si and Si–Sb nearest across (its joined cell's furthest atom, of Sb, moved 0.69 Å)", "in the same DFT with Zr₂Si ending in Si₂, Zr₄ at 1.3 Å, Si₂ at 2.6 Å, which ranks 0.86 J/m² behind: contact potential +0.83 eV and work of separation 1.39 J/m², with a bare work function of 4.81 eV for Zr₂Si and Si–Sb nearest across (its joined cell's furthest atom, of Si, moved 0.19 Å)"], "bonding": "shortest distance across 3.25 Å (Zr–Sb, the film's atom first); contacts within 1.17 times their covalent radii and 0.7 Å of both atoms' shortest: Zr–Sb 19.6 per nm² at 3.25–3.26 Å, Zr–Nd 9.8 per nm² at 3.34–3.35 Å", "structure": {"cell_A": [[4.516, 4.516, 0.0], [-4.516, 4.516, 0.0], [0.0, 0.0, 38.4]], "symbols": "Nd Sb Nd Sb Nd Sb Nd Sb Nd Sb Nd Sb Nd Sb Nd Sb Si Si Zr Zr Zr Zr Si Si Zr Zr Zr Zr Si Si Zr Zr Zr Zr Si Si Zr Zr Zr Zr Si Si Zr Zr Zr Zr", "substrate_atoms": 16, "positions_from_the_learned_potential_A": [[2.26, 2.28, 7.02], [-0.0, 0.02, 6.86], [-0.0, 0.01, 10.18], [2.25, 2.27, 10.19], [-2.25, 6.77, 13.41], [0.0, 0.0, 13.43], [-4.51, 4.51, 16.54], [-2.25, 6.76, 17.31], [-2.26, 2.28, 7.02], [-0.0, 4.53, 6.86], [-0.0, 4.53, 10.18], [-2.26, 2.27, 10.19], [-2.25, 2.26, 13.41], [0.01, 4.52, 13.43], [0.02, 4.51, 16.54], [-2.25, 2.25, 17.31], [-2.25, 6.76, 31.53], [2.27, 6.76, 31.54], [-1.46, 4.5, 30.38], [1.48, 4.5, 30.38], [0.01, 7.54, 30.38], [0.01, 1.47, 30.38], [2.27, 6.76, 29.02], [-2.25, 6.76, 29.02], [3.12, 4.5, 27.68], [-3.09, 4.5, 27.67], [0.01, 3.09, 27.67], [0.01, 5.91, 27.68], [-2.25, 6.76, 26.31], [2.27, 6.76, 26.29], [-1.4, 4.51, 24.94], [1.42, 4.49, 24.94], [0.0, 7.61, 24.94], [0.02, 1.4, 24.94], [2.27, 6.76, 23.6], [-2.25, 6.76, 23.58], [3.13, 4.51, 22.25], [-3.11, 4.5, 22.25], [0.01, 3.11, 22.25], [0.01, 5.89, 22.25], [-2.25, 6.76, 20.96], [2.27, 6.76, 20.96], [-1.58, 4.5, 19.53], [1.6, 4.5, 19.53], [0.01, 7.44, 19.53], [0.01, 1.57, 19.54]], "relaxed_positions_A": [[2.26, 2.28, 7.02], [-0.0, 0.02, 6.86], [-0.0, 0.01, 10.18], [2.25, 2.27, 10.19], [-2.26, 6.78, 13.37], [0.0, 0.0, 13.33], [-4.51, 4.51, 16.39], [-2.25, 6.77, 17.09], [-2.26, 2.28, 7.02], [-0.0, 4.53, 6.86], [-0.0, 4.53, 10.18], [-2.26, 2.27, 10.19], [-2.26, 2.26, 13.37], [0.0, 4.52, 13.33], [0.01, 4.51, 16.39], [-2.25, 2.25, 17.09], [-2.25, 6.77, 31.35], [2.26, 6.77, 31.36], [-1.47, 4.51, 30.2], [1.48, 4.51, 30.2], [0.01, 7.55, 30.2], [0.0, 1.47, 30.2], [2.26, 6.77, 28.84], [-2.25, 6.77, 28.84], [3.11, 4.51, 27.5], [-3.1, 4.51, 27.5], [0.01, 3.1, 27.5], [0.01, 5.92, 27.5], [-2.25, 6.77, 26.14], [2.27, 6.77, 26.11], [-1.4, 4.52, 24.77], [1.42, 4.5, 24.77], [-0.0, 7.61, 24.77], [0.02, 1.41, 24.77], [2.27, 6.77, 23.42], [-2.25, 6.77, 23.41], [3.13, 4.51, 22.06], [-3.11, 4.51, 22.05], [0.01, 3.11, 22.05], [0.01, 5.91, 22.06], [-2.25, 6.77, 20.78], [2.27, 6.77, 20.77], [-1.58, 4.51, 19.34], [1.6, 4.51, 19.34], [0.01, 7.44, 19.34], [0.01, 1.58, 19.34]], "largest_force_eV_per_A": 0.023}, "notes_on_the_results": {"warnings": ["NdSb has few states at its Fermi level, which its faces, strain or doping can therefore move, and it's calculated without spin–orbit coupling."]}, "run_times": ["structure search with the learned potential PET-MAD and D3 (46 atoms): 101 s on 16 vCPUs (Intel Xeon).", "r²SCAN+rVV10 relaxation of a slab in our DFT code, 7 runs (16 to 46 atoms): 29 to 200 s each on 16 vCPUs (AMD EPYC).", "r²SCAN+rVV10 single point of a slab in our DFT code, 7 runs (16 to 46 atoms): 57 to 253 s each on 16 vCPUs (AMD EPYC)."]}